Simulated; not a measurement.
{"formula": "Ca4Pd4Ga3", "space_group": "C2/c", "property": "relaxed structure and formation energy", "method": {"name": "r²SCAN", "program": "dft", "known_error": "On alloys and other crystals with few anions or none in our tests, it missed measured formation enthalpies by 0.05 eV per atom and volumes by 1.5% on average. Its competing phases and elements may have used any of our builds. Put on one zero, their energies agreed within 0.13 meV per atom in nine of ten, but about one magnetic run in fifty ended in another state."}, "notes": ["A learned potential took the relaxation's first steps, and DFT finished it. No distortion of lower symmetry was looked for, except any that an order of spins or orbitals brings, so the crystal may be unstable against one.", "The hull is built from a list of measured and predicted phases of these elements, in the same method. Most of those were relaxed by a learned potential and then loosely by DFT, which in a few left the potential's cell as it was.", "In our tests the cohesive energies of 22 transition metals missed by 0.4 eV per atom on average, and a compound carries its elements' errors in proportion.", "The states at the Fermi level are averaged over about 0.1 eV.", "A label such as Ca1 counts that element's sites, in the structure's order.", "The formation energy is relative to fcc Ca, fcc Pd (ferromagnetic in r²SCAN, unlike the real metal; the moments lower that metal by about 10 meV per Pd atom) and α-Ga.", "Our list of phases has no other structure of this formula, so none was compared."], "structure": {"cell": {"a": 21.318, "b": 5.759, "c": 7.913, "beta": 108.66}, "sites": [["Ca", "8f", 0.0682, 0.1422, 0.1667], ["Ca", "8f", 0.1722, 0.382, 0.9013], ["Pd", "8f", 0.0624, 0.3621, 0.5219], ["Pd", "8f", 0.2219, 0.1426, 0.3091], ["Ga", "4e", 0, 0.6241, 0.25], ["Ga", "8f", 0.1715, 0.1288, 0.5562]], "relaxed_in": "r²SCAN", "before_relaxation": {"source": "a guess, made by putting other elements into another crystal's structure, and relaxing or resizing it with learned potentials", "space_group": "C2/c", "cell": {"a": 21.261, "b": 5.787, "c": 7.952, "beta": 109}, "sites": [["Ca", "8f", 0.0681, 0.1427, 0.1683], ["Ca", "8f", 0.1722, 0.3823, 0.9032], ["Pd", "8f", 0.0622, 0.3637, 0.5224], ["Pd", "8f", 0.2208, 0.1411, 0.3128], ["Ga", "4e", 0, 0.6218, 0.25], ["Ga", "8f", 0.1715, 0.1315, 0.5603]]}}, "values": {"formation_energy_eV_per_atom": -0.791, "energy_above_hull_meV_per_atom": 0, "cohesive_energy_eV_per_atom": 3.81, "band_gap_eV": 0.0, "states_at_fermi_level_per_eV_per_atom": 0.47, "unenhanced_sommerfeld_coefficient_mJ_per_K2_per_mol_of_atoms": 1.1, "density_g_per_cm3": 5.74, "volume_Å3_per_atom": 20.92, "magnetic_order": "none", "dimensions_of_bonding": 3, "is_polar": false, "nearest_neighbours_Å": {"Pd–Ga": 2.5, "Ca–Pd": 2.99}, "neighbours": {"Ca1": "5 Pd at 2.99 to 3.12 Å, 5 Ga at 3.05 to 3.47 Å and 5 Ca at 3.56 to 3.85 Å", "Ca2": "7 Pd at 3.05 to 3.36 Å, 5 Ga at 3.07 to 3.54 Å and 4 Ca at 3.53 to 3.85 Å", "Pd1": "3 Ga (1 at 2.56 and 2 at 2.62 Å), 6 Ca at 2.99 to 3.16 Å and 1 Pd at 3.02 Å", "Pd2": "3 Ga (1 at 2.50, 1 at 2.52 and 1 at 2.55 Å), 6 Ca at 3.05 to 3.36 Å and 3 Pd (1 at 3.13 and 2 at 3.37 Å)", "Ga1": "4 Pd (2 at 2.56 and 2 at 2.62 Å) and 8 Ca at 3.30 to 3.48 Å [distorted icosahedron]", "Ga2": "4 Pd at 2.50 to 2.62 Å and 5 Ca at 3.05 to 3.19 Å"}, "shortest_distances_of_other_pairs_Å": {"Ga–Ga": 3.98}, "lowest_mixture_of_other_formulas": [{"formula": "CaPdGa", "space_group": "Pnma", "share_of_atoms": 0.545, "formation_energy_eV_per_atom": -0.773, "structure_is_by_analogy": true}, {"formula": "Ca2Pd2Ga", "space_group": "C2/c", "share_of_atoms": 0.455, "formation_energy_eV_per_atom": -0.8, "structure_is_from": "the Materials Project"}], "energy_above_that_mixture_meV_per_atom": -6}, "notes_on_the_results": {"notes": ["The relaxed crystal is itself among the listed phases, one built by analogy with a form of Ca₄Pd₄Si₃.", "No lower state came from starting with parallel or opposed spins."]}, "run_times": {"relaxation_and_ground_state": ["The learned potential PET-MAD, first guess at the structure, which DFT may not use (22 atoms): 22 s on 4 vCPUs (AMD EPYC).", "r²SCAN single point (22 atoms, 24 k-points, spin-polarised): 50 s on 4 vCPUs (Intel Xeon).", "r²SCAN single point, 14 runs: from 13 s to 51 s (both of those: 22 atoms, 72 k-points, spin-polarised, light settings) on 16 vCPUs, summing to 7.2 min.", "r²SCAN relaxation (22 atoms, 100 k-points, 4 steps): 35 s on 16 vCPUs (Intel Xeon).", "r²SCAN single point with band energies (22 atoms, 120 k-points, bands at 156 k-points): 53 s on 16 vCPUs (Intel Xeon).", "Together these used 2.4 vCPU-hours."]}}